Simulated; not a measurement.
{"formula": "C16H14CdO7", "space_group": "P-1", "property": "effective masses", "method": {"name": "r²SCAN+rVV10 without spin–orbit coupling or phonons, as the bare bands' conductivity masses, averaged over each edge's carriers at 300 K", "program": "The DFT code and BoltzTraP2 26.3.1"}, "notes": ["A carrier's mass is the harmonic mean over directions.", "The distance to the next band is the least at one k-point, among the states within 0.1 eV of the edge.", "A density-of-states mass gives the effective density of states at 300 K, and can lie under the conductivity mass where a band isn't parabolic.", "Values are capped at 50 mₑ. A heavier mass is only rough, and the interpolation's noise can make it far too light.", "Coordinates of k are in the reciprocal axes of the conventional cell.", "The remaining notes are on the crystal's structure and ground state.", "The gap in r²SCAN+rVV10 is typically 20 to 30% too narrow, by our tests."], "caution": "Some of these results are doubtful; see the notes after them.", "structure": {"cell": {"a": 5.899, "b": 7.785, "c": 15.044, "alpha": 80.28, "beta": 91.68, "gamma": 85.95}, "sites": [["Cd", "2i", 0.2184, 0.0839, 0.0415], ["H", "2i", -0.0205, 0.568, 0.8399], ["H", "2i", -0.0079, 0.6099, 0.6566], ["H", "2i", 0.0176, 0.938, 0.2396], ["H", "2i", 0.1517, 0.5347, 0.2433], ["H", "2i", 0.1698, 0.1207, 0.6176], ["H", "2i", 0.1523, 0.6625, 0.5106], ["H", "2i", 0.2848, 0.4476, 0.032], ["H", "2i", 0.3193, 0.1675, 0.5015], ["H", "2i", 0.2844, 0.7104, 0.3941], ["H", "2i", 0.3189, 0.8438, 0.7427], ["H", "2i", 0.4551, 0.6609, 0.8166], ["H", "2i", 0.408, 0.3633, -0.0431], ["H", "2i", 0.4561, 0.7716, 0.2469], ["H", "2i", 0.4952, 0.2333, 0.3593], ["C", "2i", -0.0367, 0.4431, 0.8168], ["C", "2i", 0.0245, 0.0422, 0.6209], ["C", "2i", 0.0558, 0.0187, 0.4562], ["C", "2i", 0.0794, 0.9912, 0.2971], ["C", "2i", 0.1527, 0.6807, 0.114], ["C", "2i", 0.1488, 0.5363, 0.6465], ["C", "2i", 0.2471, 0.1159, 0.4454], ["C", "2i", 0.2435, 0.5672, 0.5624], ["C", "2i", 0.2574, 0.4129, 0.7153], ["C", "2i", 0.2677, 0.0908, 0.2883], ["C", "2i", 0.2963, 0.863, 0.8807], ["C", "2i", 0.3513, 0.1537, 0.3632], ["C", "2i", 0.4269, 0.8038, 0.8039], ["C", "2i", 0.4435, 0.6396, 0.3844], ["C", "2i", 0.4495, 0.482, 0.5445], ["C", "2i", 0.4627, 0.3252, 0.6991], ["O", "2i", 0.1028, 0.8102, 0.8906], ["O", "2i", 0.0693, 0.8374, 0.0951], ["O", "2i", 0.1782, 0.3676, 0.7988], ["O", "2i", 0.2692, 0.3618, -0.0086], ["O", "2i", 0.3306, 0.6176, 0.0849], ["O", "2i", 0.3611, 0.1177, 0.2049], ["O", "2i", 0.3907, 0.9623, 0.9268]], "relaxed_in": "r²SCAN+rVV10", "starting_structure": "a measured one from the Crystallography Open Database"}, "values": {"electron_mass_mₑ": 7.6, "electron_masses_by_direction_mₑ": {"at 17° from [1−10]": 3.4, "at 18° from a": 11, "normal to the ab plane": "over 50"}, "electron_density_of_states_mass_mₑ": 7.7, "effective_density_of_conduction_states_at_300_K_per_cm3": 5.3e+20, "conduction_bottom_at": "near k = (0.12, 0.03, 0.13)", "distance_to_the_next_conduction_band_eV": 0.02, "hole_mass_mₑ": "over 50", "hole_masses_by_direction_mₑ": {"at 3° from a": 21, "at 8° from c": "over 50", "at 8° from the normal to the ac plane": "over 50"}, "hole_density_of_states_mass_mₑ": 13, "effective_density_of_valence_states_at_300_K_per_cm3": 1.1e+21, "valence_top_at": "zone-boundary point k = (0.5, 0.5, 0.5)", "distance_to_the_next_valence_band_eV": 0.31}, "ground_state": {"method": "r²SCAN+rVV10", "program": "dft", "energy_above_hull_meV_per_atom": 185, "magnetic_order": "none"}, "notes_on_the_results": {"notes": ["Electrons, whose edge lies at a point near k = (0.12, 0.03, 0.13): 3.40 mₑ at 17° from [1−10], 10.6 at 18° from a and 180 normal to the ab plane, with a harmonic mean of 7.62. Their density-of-states mass, with all bands and valleys, is 7.68 mₑ. At the edge's own wavevector, the next band lies 0.34 eV higher. Among the states within 0.1 eV of the edge, that vertical distance falls to about 0.02 eV.", "Holes, whose edge lies at the zone-boundary point k = (0.5, 0.5, 0.5): 20.8 mₑ at 3° from a, 200 at 8° from c and 540 at 8° from the normal to the ac plane, with a harmonic mean of 54. Their density-of-states mass, with all bands and valleys, is 12.8 mₑ. At the edge's own wavevector, the next band lies 0.33 eV lower. Among the states within 0.1 eV of the edge, that vertical distance falls to about 0.31 eV.", "The remaining notes are on the crystal's structure and ground state.", "The crystal's relaxation moved far from the starting structure.", "Its volume ends 7% smaller than in the measured structure from which it began."], "on_the_method": {"known_error": "We have no test on bands as narrow as its electrons' and holes', whose masses depend strongly on the functional, and whose real carriers often hop as small polarons."}}, "run_times": {"this_property": ["r²SCAN+rVV10 single point with band energies, 5 runs (76 atoms, 18 k-points): from 10 s (bands at 1 k-point) to 1.8 min (bands at 320 k-points) on 16 vCPUs (AMD EPYC), summing to 5.6 min.", "BoltzTraP2, band interpolation and Boltzmann transport (76 atoms, 6 bands, 310 irreducible k-points): 3 s on 4 vCPUs (Intel Xeon).", "Together these used 90 vCPU-minutes."]}}